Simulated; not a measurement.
{"series": "Ir(acac)3* → Ir(CH3C(O)CHC(CH2)O)(acac)2* + H* (acac is acetylacetonate, C5H7O2), on the clean faces of conductors", "what_changes": "the face", "about": "These values are gathered from the members' own records, and the series may have further members that aren't given here. A pair of members is compared in the methods that have both. The methods disagree on it if two put it in opposite orders, each by more than any stated margin, and it's otherwise too close to tell if one is within that margin. Signs are counted likewise. A percentage is null where the mean size is within the margin. Agreement between methods doesn't show that they're right.", "quantities": [{"quantity": "the reaction's energy, in eV", "methods_and_checks": ["Plane-wave PAW DFT. rev-vdW-DF2 made the structures and vibrations, from starts that learned potentials proposed, and r²SCAN+rVV10, optB88-vdW and RPBE are single points on those structures. optB88-vdW is close kin to rev-vdW-DF2, so their agreement shows little, and RPBE has no dispersion, so it binds large fragments too weakly. A star marks what is adsorbed. Each fragment is alone in its cell on a clean face, where a film that grows is crowded and rough. Energies are electronic, with no zero-point energy unless they say so. Against 9 binding energies of H, O and small molecules on Ru, Rh and Ir, derived from measurements, the mean absolute error was 0.33 eV (29% of the mean size) in rev-vdW-DF2, 0.49 (43%) in r²SCAN+rVV10, 0.33 (29%) in optB88-vdW and 0.29 (25%) in RPBE. In rev-vdW-DF2, all of them were too strong. RPBE's error is mostly that of NH₃ and two alkanes, which it binds too weakly or not at all. In rev-vdW-DF2, 7 differences between them of over 0.2 eV (0.61 on average) were 25% off, and 100% had the right sign. So rev-vdW-DF2 missed our pass mark (0.2 eV and 25%, with differences under 50% off and 85% right in sign). Trends between faces are barely tested. No measured case had a halogen, a precursor or a large ligand, or was on Mo or a compound. In all 26 whole reactions that were checked against tabulated enthalpies (of metal halides, carbonyls and RuO₄), all four methods put the way from the gaseous precursor to the film too far uphill, by a mean 1.6 to 1.9 eV a molecule (47% to 57% of the mean size). Their spread doesn't show this error, and how it's shared among the steps is unknown."], "members": [{"member": "Ir(100)", "note": "Ir(acac)3* is taken as it lands from the gas, with no full bond from its Ir to the slab. A form with one may be much lower, and may be the one in which it lands on another face.", "rev-vdW-DF2": -2.02, "r²SCAN+rVV10": -2.46, "optB88-vdW": -1.78, "RPBE": -0.5}, {"member": "IrAl(110)", "note": "Ir(acac)3* is taken as it lands from the gas, with no full bond from its Ir to the slab. A form with one may be much lower, and may be the one in which it lands on another face.", "rev-vdW-DF2": -1.33, "r²SCAN+rVV10": -1.42, "optB88-vdW": -1.23, "RPBE": -0.33}, {"member": "IrSi(011)", "note": "Ir(acac)3* is taken as it lands from the gas, with no full bond from its Ir to the slab. A form with one may be much lower, and may be the one in which it lands on another face.", "rev-vdW-DF2": -1.94, "r²SCAN+rVV10": -2.24, "optB88-vdW": -1.95, "RPBE": -1.21}], "agreement": {"margin": 0.05, "all methods but RPBE": {"on_each_member's_sign": {"agree": 3, "disagree": 0}, "on_each_pair's_order": {"agree": 2, "disagree": 1}}, "all methods": {"on_each_member's_sign": {"agree": 3, "disagree": 0}, "on_each_pair's_order": {"agree": 2, "disagree": 1}}, "r²SCAN+rVV10 against rev-vdW-DF2": {"on_each_member's_sign": {"agree": 3, "disagree": 0}, "on_each_pair's_order": {"agree": 3, "disagree": 0}, "mean_difference": -0.277, "mean_absolute_difference_as_percent_of_the_mean_size": 15.7, "mean_absolute_difference_in_changes_between_members_as_percent_of_their_mean_size": 50.7}, "optB88-vdW against rev-vdW-DF2": {"on_each_member's_sign": {"agree": 3, "disagree": 0}, "on_each_pair's_order": {"agree": 2, "disagree": 1}, "mean_difference": 0.11, "mean_absolute_difference_as_percent_of_the_mean_size": 6.6, "mean_absolute_difference_in_changes_between_members_as_percent_of_their_mean_size": 36.2}, "RPBE against rev-vdW-DF2": {"on_each_member's_sign": {"agree": 3, "disagree": 0}, "on_each_pair's_order": {"agree": 2, "disagree": 1}, "mean_difference": 1.08, "mean_absolute_difference_as_percent_of_the_mean_size": 61.4, "mean_absolute_difference_in_changes_between_members_as_percent_of_their_mean_size": 114.5}}}, {"quantity": "the barrier, as the rise from the reactants to the highest of them, the top and the products, in eV", "methods_and_checks": ["Plane-wave PAW DFT. rev-vdW-DF2 made the structures and vibrations, from starts that learned potentials proposed, and r²SCAN+rVV10, optB88-vdW and RPBE are single points on those structures. optB88-vdW is close kin to rev-vdW-DF2, so their agreement shows little, and RPBE has no dispersion, so it binds large fragments too weakly. A star marks what is adsorbed. Each fragment is alone in its cell on a clean face, where a film that grows is crowded and rough. Energies are electronic, with no zero-point energy unless they say so. Against 15 barriers of small molecules on Ru, Rh, Ir and NiAl, derived from measurements (three are those of functionals that match molecular beams, one of them RPBE), the mean absolute error was 0.41 eV (46% of the mean size) in rev-vdW-DF2, 0.50 (55%) in r²SCAN+rVV10, 0.35 (39%) in optB88-vdW and 0.16 (18%) in RPBE. On average rev-vdW-DF2 put the 7 from the gas 0.56 eV (77%) too low, the 5 splittings on the surface 0.29 eV (31%) too low and the 3 recombinations 0.28 eV (22%) too high. In rev-vdW-DF2, 29 differences between them of over 0.2 eV (0.87 on average) were 58% off, and 86% had the right sign. So rev-vdW-DF2 missed our pass mark (0.2 eV and 25%, with differences under 50% off and 85% right in sign). RPBE met it. Trends between faces are barely tested. No measured case had a halogen, a precursor or a large ligand, or was on Mo or a silicide. In all 26 whole reactions that were checked against tabulated enthalpies (of metal halides, carbonyls and RuO₄), all four methods put the way from the gaseous precursor to the film too far uphill, by a mean 1.6 to 1.9 eV a molecule (47% to 57% of the mean size). Their spread doesn't show this error, and how it's shared among the steps is unknown."], "members": [{"member": "Ir(100)", "note": "Ir(acac)3* is taken as it lands from the gas, with no full bond from its Ir to the slab. A form with one may be much lower, and may be the one in which it lands on another face.", "rev-vdW-DF2": 0.67, "r²SCAN+rVV10": 0.62, "optB88-vdW": 0.75, "RPBE": 0.72}, {"member": "IrAl(110)", "note": "Ir(acac)3* is taken as it lands from the gas, with no full bond from its Ir to the slab. A form with one may be much lower, and may be the one in which it lands on another face.", "rev-vdW-DF2": 0.39, "r²SCAN+rVV10": 0.45, "optB88-vdW": 0.37, "RPBE": 0.42}, {"member": "IrSi(011)", "note": "Ir(acac)3* is taken as it lands from the gas, with no full bond from its Ir to the slab. A form with one may be much lower, and may be the one in which it lands on another face. ", "rev-vdW-DF2": 1.17, "r²SCAN+rVV10": 1.07, "optB88-vdW": 1.31, "RPBE": 1.58}], "agreement": {"margin": 0.05, "all methods but RPBE": {"on_each_member's_sign": {"agree": 3, "disagree": 0}, "on_each_pair's_order": {"agree": 3, "disagree": 0}}, "all methods": {"on_each_member's_sign": {"agree": 3, "disagree": 0}, "on_each_pair's_order": {"agree": 3, "disagree": 0}}, "r²SCAN+rVV10 against rev-vdW-DF2": {"on_each_member's_sign": {"agree": 3, "disagree": 0}, "on_each_pair's_order": {"agree": 3, "disagree": 0}, "mean_difference": -0.03, "mean_absolute_difference_as_percent_of_the_mean_size": 9.4, "mean_absolute_difference_in_changes_between_members_as_percent_of_their_mean_size": 20.5}, "optB88-vdW against rev-vdW-DF2": {"on_each_member's_sign": {"agree": 3, "disagree": 0}, "on_each_pair's_order": {"agree": 3, "disagree": 0}, "mean_difference": 0.0667, "mean_absolute_difference_as_percent_of_the_mean_size": 10.8, "mean_absolute_difference_in_changes_between_members_as_percent_of_their_mean_size": 20.5}, "RPBE against rev-vdW-DF2": {"on_each_member's_sign": {"agree": 3, "disagree": 0}, "on_each_pair's_order": {"agree": 3, "disagree": 0}, "mean_difference": 0.163, "mean_absolute_difference_as_percent_of_the_mean_size": 22.0, "mean_absolute_difference_in_changes_between_members_as_percent_of_their_mean_size": 48.7}}}]}